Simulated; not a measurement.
{"formula": "TaB2", "space_group": "P6/mmm", "property": "relaxed structure and ground state", "method": {"name": "LAK", "program": "VASP 6.6.1", "in_general": "The crystal is relaxed with density functional theory in VASP, a plane-wave PAW code, using LAK, a meta-GGA functional, with spin. DFT starts from a learned potential's guess (PET-MAD or PET-OMat) where that lies near the starting structure, and from the starting structure too where the guess goes far. A few collinear magnetic orders are tried wherever a moment survives, and the relaxation keeps the starting symmetry unless such an order lowers it. All this is at 0 K, for perfectly ordered crystals, without zero-point energy, spin–orbit coupling, a Hubbard U or long-range dispersion forces. VASP gives the energies, forces and stresses, and our own optimiser moves the atoms and the cell, with the stress corrected for the finite cutoff."}, "values": {"volume_Å3_per_atom": 9.27, "density_g_per_cm3": 12.09, "formation_energy_eV_per_atom": -0.651, "band_gap_eV": 0.0, "magnetic_order": "none"}, "structure": {"cell": {"a": 3.096, "c": 3.35}, "sites": [["Ta", "1a", 0, 0, 0], ["B", "2d", "1/3", "2/3", 0.5]], "relaxed_in": "LAK", "starting_structure": "a measured one from the Crystallography Open Database", "before_relaxation": {"space_group": "P6/mmm", "cell": {"a": 3.098, "c": 3.24}, "sites": [["Ta", "1a", 0, 0, 0], ["B", "2d", "1/3", "2/3", 0.5]]}}, "measured": ["Measured at an unlisted temperature: a = 3.098 Å and c = 3.240 Å (Rieger et al., Monatshefte für Chemie - Chemical Monthly, 1965; COD 1510838). The relaxed volume is 3.3% larger."], "notes_on_the_results": {"notes": ["Relaxed TaB₂: space group P6/mmm, 3 atoms in the primitive cell, 9.27 Å³ per atom, 12.09 g/cm³", "Neighbours: Ta has 12 B at 2.45 Å and 8 Ta (6 at 3.10 and 2 at 3.35 Å). B has 3 B at 1.79 Å and 6 Ta at 2.45 Å.", "Formation energy: −0.651 eV per atom, from bcc Ta (space group Im-3m) and α-rhombohedral B (space group R-3m).", "Magnetism: no moments. No lower state came from starting with parallel spins.", "Band gap (LAK): none, so it is a metal. The density of states at the Fermi level, averaged over about 0.1 eV, is 0.33 per eV per atom."]}, "run_times": {"this_calculation": ["VASP, LAK single point, 3 runs (3 atoms, light settings): from 17 s (10×10×10 k-mesh) to 43 s (10×10×10 k-mesh, spin-polarised) on 4 vCPUs (AMD EPYC), summing to 85 s.", "The learned potential PET-OMat, finite-difference Hessian to precondition DFT's relaxation, 2 runs (3 atoms): 7 to 13 s each on 4 vCPUs (AMD EPYC).", "VASP, LAK relaxation, 2 runs (3 atoms, 3 steps): 59 s (900 k-points) and 2.8 min (4,624 k-points) on 4 vCPUs (AMD EPYC).", "VASP, LAK single point with band energies (3 atoms, 2,028 k-points, bands at 317 k-points): 88 s on 4 vCPUs (AMD EPYC).", "Together these used 28 vCPU-minutes."]}}